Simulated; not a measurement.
{"formula": "TlLaP2Se6", "space_group": "P2_1/c", "property": "band gap", "method": {"name": "HSE06, without phonons or spin–orbit coupling, but for the values that name the coupling", "program": "dft", "known_error": "In our tests on 150 semiconductors to which it gave 1 to 4 eV, HSE06 missed the measured gap by 0.3 eV on average, and was up to about 1 eV too narrow in ionic ones."}, "notes": ["HSE06's band edges were sought on its k-mesh, at points where the ground state's bands lie at or near their edges, and where its own levels pointed to a narrower gap. So a place that symmetry doesn't fix is usually taken from those bands, and is only rough.", "The change that spin–orbit coupling makes to the gap is from HSE06 made self-consistent with it.", "Coordinates of k are in the reciprocal axes of the conventional cell."], "caution": "The crystal's structure or ground state is in some doubt; see the notes after the results.", "structure": {"cell": {"a": 12.327, "b": 7.774, "c": 11.921, "beta": 110.02}, "sites": [["Tl", "4e", 0.1302, 0.0924, 0.3759], ["La", "4e", 0.3479, 0.6042, 0.5944], ["P", "4e", 0.2047, 0.6177, 0.265], ["P", "4e", 0.3198, 0.0988, 0.7526], ["Se", "4e", 0.1037, 0.5181, 0.3673], ["Se", "4e", 0.1219, 0.7091, 0.082], ["Se", "4e", 0.2064, 0.2101, 0.1372], ["Se", "4e", 0.3271, 0.6863, 0.8638], ["Se", "4e", 0.4071, 0.1945, 0.935], ["Se", "4e", 0.4452, 0.5219, 0.1816]], "relaxed_in": "r²SCAN+rVV10", "starting_structure": "a calculated one from the Materials Project"}, "values": {"band_gap_eV": 2.58, "gap_type": "indirect", "valence_top_at": "near k = (0.49, 0.12, −0.01)", "conduction_bottom_at": "near k = (0, 0.17, 0.14)", "least_direct_gap_eV": 2.69, "least_direct_gap_at": "near k = (0.11, 0.11, 0.22)", "band_gap_with_spin_orbit_eV": 2.55, "least_direct_gap_with_spin_orbit_eV": 2.65}, "ground_state": {"method": "r²SCAN+rVV10", "program": "dft", "energy_above_hull_meV_per_atom": 0, "band_gap_eV": 2.07, "band_gap_with_spin_orbit_eV": 2.04, "magnetic_order": "none"}, "notes_on_the_results": {"notes": ["At their nearest, the two edges' k-points lie 0.26 Å⁻¹ apart.", "The remaining notes are on the crystal's structure and ground state.", "Learned potentials relaxed some other structures of this formula and put them higher, and DFT didn't calculate them, so one may still be lower."]}, "run_times": {"this_property": ["HSE06 single point with band energies, 2 runs (40 atoms, 9 k-points): 83 s (bands at 3 k-points) and 87 s (bands at 10 k-points) on 32 vCPUs (Intel Xeon).", "HSE06+SOC single point with band energies (40 atoms, 9 k-points, bands at 3 k-points): 19 min on 32 vCPUs (Intel Xeon).", "Together these used 11 vCPU-hours."]}}